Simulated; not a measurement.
{"formula": "Ba4Ru3O10", "space_group": "Cmce", "property": "dielectric response", "method": {"name": "PBEsol+U (U = 3.5 eV on Ru) perturbation theory, at 0 K, in its magnetic order", "program": "dft", "known_error": "In our tests of PBEsol on magnetic insulators, nearly all with a U, the electronic permittivity was typically 17% above the measured one (17 crystals, whose mean errors ran from 5 to 40%), and the static one typically 15% off, mostly too high, and at worst by about 43% (19, many measured at room temperature), but no tested crystal had a moment on a 4d or 5d metal."}, "notes": ["The indices and the reflectance, at normal incidence, hold well below the gap and above the vibrations, and the polarisability is by Clausius and Mossotti's relation. A single permittivity is a mean over directions, and the single index and the reflectance follow from the mean electronic permittivity. The principal indices are listed lowest first, and the birefringence is their spread.", "Tensors have x along a and y in the plane of a and b, and a Born tensor is that of the atom at its site's listed position, with a row for each direction of the field. An element's sites are numbered in the structure's order.", "The listed frequencies are harmonic, at Γ and transverse, with each degenerate set given once. Stability away from Γ wasn't calculated.", "The remaining notes are on the crystal's structure and ground state.", "r²SCAN can choose the wrong magnetic order, or give one to a crystal that really has none."], "caution": "Some of these results are doubtful; see the notes after them.", "structure": {"cell": {"a": 5.779, "b": 13.271, "c": 13.104}, "sites": [["Ba", "8f", 0, 0.0352, 0.3619], ["Ba", "8f", 0, 0.2385, 0.111], ["Ru", "4a", 0, 0, 0], ["Ru", "8f", 0, 0.1241, 0.8509], ["O", "8e", 0.25, 0.3776, 0.25], ["O", "8f", 0, 0.0338, 0.1533], ["O", "8f", 0, 0.2319, 0.3537], ["O", "16g", 0.2295, 0.1114, 0.9638]], "relaxed_in": "r²SCAN", "starting_structure": "a calculated one from the Materials Project"}, "values": {"static_permittivity": 44.9, "electronic_permittivity": 14.8, "ionic_permittivity": 30.1, "refractive_index": 3.84, "principal_refractive_indices": [2.701, 2.83, 5.388], "birefringence": 2.687, "reflectance_below_the_gap": 0.345, "electronic_polarisability_Å3_per_formula_unit": 48.0, "static_permittivity_tensor": [[21.5, 0, 0], [0, 25.0, 0], [0, 0, 88.2]], "electronic_permittivity_tensor": [[7.29, 0, 0], [0, 8.01, 0], [0, 0, 29.0]], "born_charges_e": [{"site": "Ba1", "mean": 3.06, "tensor": [[3.17, 0, 0], [0, 3.16, -0.7], [0, 0.73, 2.84]]}, {"site": "Ba2", "mean": 3.05, "tensor": [[2.86, 0, 0], [0, 3.8, 1.98], [0, 0.1, 2.49]]}, {"site": "Ru1", "mean": 4.53, "tensor": [[0.73, 0, 0], [0, 1.87, -0.82], [0, -3.38, 10.98]]}, {"site": "Ru2", "mean": 4.81, "tensor": [[5.79, 0, 0], [0, 3.83, 2.05], [0, 2.05, 4.81]]}, {"site": "O1", "mean": -5.43, "tensor": [[-4.0, 0, 2.53], [0, -0.97, 0], [9.32, 0, -11.31]]}, {"site": "O2", "mean": -2.05, "tensor": [[-1.53, 0, 0], [0, -2.33, -0.99], [0, -0.85, -2.29]]}, {"site": "O3", "mean": -2.41, "tensor": [[-1.85, 0, 0], [0, -5.37, 0.58], [0, -3.51, -0.02]]}, {"site": "O4", "mean": -1.65, "tensor": [[-2.41, -0.32, -0.46], [-0.71, -1.53, -1.14], [-0.62, -0.54, -1.0]]}], "infrared_active_frequencies_cm-1": [52, 59, 62, 91, 93, 97, 103, 115, 120, 122, 133, 139, 141, 155, 198, 202, 218, 252, 257, 268, 294, 295, 308, 316, 335, 359, 365, 414, 424, 428, 453, 462, 498, 518, 528, 538, 569, 583, 603, 632, 651], "permittivity_that_each_adds": [3.68, 1.06, 0.01, 3.19, 0.07, 0.1, 0.88, 0.01, 0.0, 0.49, 1.94, 2.4, 0.01, 0.27, 0.19, 0.72, 4.73, 2.04, 0.01, 0.42, 0.04, 0.11, 0.19, 0.06, 0.01, 0.11, 0.03, 0.5, 0.11, 0.0, 0.54, 0.13, 0.6, 0.35, 0.61, 0.78, 0.41, 0.29, 0.21, 2.55, 0.28], "other_optical_frequencies_cm-1": [52, 59, 62, 68, 74, 85, 88, 98, 103, 104, 106, 106, 107, 119, 121, 134, 135, 141, 143, 150, 159, 182, 183, 196, 219, 238, 239, 242, 248, 249, 296, 300, 300, 309, 321, 326, 333, 338, 347, 351, 407, 414, 427, 442, 455, 473, 474, 502, 516, 522, 531, 545, 556, 559, 607, 638, 652, 746], "highest_polar_longitudinal_frequency_cm-1": 745}, "ground_state": {"method": "r²SCAN", "program": "dft", "energy_above_hull_meV_per_atom": 0, "magnetic_order": "antiferromagnetic"}, "notes_on_the_results": {"notes": ["Perturbation theory here doesn't take r²SCAN with spin, so the crystal was relaxed again in PBEsol+U, with a U of 3.5 eV on Ru. These results are for that crystal, and the structure that is given is the one from which it began. The new cell is 2.6% smaller, and its gap on the k-mesh is 0.83 eV.", "Of the 30.1 that the ions add to the mean permittivity, 4.73 comes from the vibration at 218 cm⁻¹ (kinetic energy 78% O and 22% Ru), 3.68 from that at 52 cm⁻¹ (66% Ba, 18% Ru and 15% O) and 3.19 from that at 91 cm⁻¹ (64% Ba, 22% Ru and 14% O). The polar vibrations' mean frequency, weighted by what each adds and taken over inverse squares, is 107 cm⁻¹.", "The lowest optical vibration's kinetic energy is 66% Ba, 18% Ru and 15% O, and the highest one's 96% O.", "With so narrow a gap the electronic permittivity can be far off.", "Whether it has a gap depends on its magnetic state, since it is a metal in at least one other that was tried.", "The structure's symmetry forbids piezoelectricity.", "The remaining notes are on the crystal's structure and ground state.", "Without a U, the gap in r²SCAN of a compound with moments on an open d shell can be several times too narrow.", "The ground state leaves out spin–orbit coupling, which is strong on Ru, and can change or remove the moments, and with them the order and any gap."]}, "run_times": {"this_property": ["PBEsol+U single point, 2 runs (34 atoms, 24 k-points, spin-polarised): 73 to 74 s each on 4 vCPUs (AMD EPYC).", "PBEsol+U single point, 2 runs (34 atoms, spin-polarised): 62 s (96 k-points) and 63 s (80 k-points) on 16 vCPUs (AMD EPYC).", "PBEsol+U search for the lowest filling of the orbitals (34 atoms, 12 k-points, spin-polarised, light settings): 8.0 min on 4 vCPUs (AMD EPYC).", "PBEsol+U relaxation (34 atoms, 48 k-points, spin-polarised, 10 steps): 4.8 min on 16 vCPUs (AMD EPYC).", "PBEsol+U single point with band energies, 2 runs (34 atoms, 80 k-points, spin-polarised): 47 s (bands at 21 k-points) and 86 s (bands at 72 k-points) on 16 vCPUs (AMD EPYC).", "PBEsol+U DFPT Γ-point phonons, permittivity and Born charges with their ground state (34 atoms, 48 k-points, 256-point k-mesh for the field's response in a reduced basis, spin-polarised): 92 min on 32 vCPUs (AMD EPYC).", "Together these used 52 vCPU-hours."]}}